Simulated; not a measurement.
{"formula": "Na2Fe(SO4)2·4H2O", "space_group": "P2_1/c", "property": "magnetic ground state among collinear orders", "method": {"name": "r²SCAN+U (U = 2.5 eV on Fe)", "program": "dft", "known_error": "On oxides and halides with a U in our tests, it told rightly whether a magnet has a net moment or is an antiferromagnet in 158 of 184, missed measured ordered moments by 0.3 μB on average, and gave an order to 10 of 11 that really have none. Its competing phases and elements may have used one too. Put on one zero, their energies agreed within 0.13 meV per atom in nine of ten, but about one magnetic run in fifty ended in another state."}, "notes": ["The moments are spins alone, and a site's is that within a sphere whose radius is about 0.4 of its atom's shortest bond.", "In our tests on oxides, the gap in r²SCAN with a U missed measured ones by 0.5 eV on average, and was about as often too wide as too narrow."], "caution": "Some of these results are doubtful; see the notes after them.", "values": {"magnetic_order": "ferromagnetic", "kind_of_order_is_decided_in_this_method": false, "net_moment_μB_per_formula_unit": 4.0, "magnetisation_T": 0.19, "site_moments_μB": {"Fe": 3.5}, "list_of_orders": [{"order": "spins opposed in all of the Fe–Fe pairs at 5.49 Å and all at 6.93 Å", "energy_meV_per_magnetic_atom": -0.1}, {"order": "spins opposed in none of the Fe–Fe pairs at 5.49 Å and all at 6.93 Å", "energy_meV_per_magnetic_atom": -0.1}, {"order": "spins opposed in all of the Fe–Fe pairs at 5.49 Å and half at 6.93 Å", "energy_meV_per_magnetic_atom": 0.0}, {"order": "spins opposed in none of the Fe–Fe pairs at 5.49 Å and half at 6.93 Å", "energy_meV_per_magnetic_atom": 0.0}, {"order": "parallel spins", "energy_meV_per_magnetic_atom": 0}]}, "structure": {"cell": {"a": 5.493, "b": 8.238, "c": 11.145, "beta": 99.56}, "sites": [["Na", "4e", 0.1202, 0.0722, 0.3642], ["Fe", "2a", 0, 0, 0], ["H", "4e", 0.2239, 0.6372, 0.339], ["H", "4e", 0.233, 0.0524, 0.8133], ["H", "4e", 0.2456, 0.7209, 0.0156], ["H", "4e", 0.3302, 0.7034, 0.6414], ["S", "4e", 0.376, 0.2138, 0.6345], ["O", "4e", 0.1256, 0.5371, 0.331], ["O", "4e", 0.1833, 0.7189, 0.5798], ["O", "4e", 0.2102, 0.0861, 0.5777], ["O", "4e", 0.3211, 0.1291, 0.0703], ["O", "4e", 0.3532, 0.2319, 0.7654], ["O", "4e", 0.3615, 0.6725, 0.8713]], "relaxed_in": "r²SCAN+U (U = 2.5 eV on Fe)", "starting_structure": "a measured one from the Crystallography Open Database"}, "ground_state": {"method": "r²SCAN+U", "program": "dft", "energy_above_hull_meV_per_atom": 0}, "notes_on_the_results": {"notes": ["By their coarse meshes of k-points, the list's energies can be several meV off.", "The lowest orders that were compared lie within 1 meV per magnetic atom of each other, so in this method the crystal would order only below about 10 K, if at all, unless other pairs of spins couple more strongly.", "The magnetic order is undecided, since the lowest states are too close to rank with confidence. One of them has opposed spins and no net moment, and the values are for another.", "No state is clearly lower than this one, of those found from seven collinear starts. The list's distances and energies, per Fe, are from rougher runs with fewer k-points, on the structure relaxed from parallel spins. With the two compared states relaxed and with the full k-points, the lowest of them lies 0.1 meV per Fe below this state, which is too little to count. The list leaves out further states, from 0.0 up.", "The electrons with a U may settle in several states, and this is the lowest that a search found in this cell."]}}